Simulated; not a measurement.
{"formula": "NH4Zn(NH3)PO4", "space_group": "P2_1/c", "property": "band gap under pressure", "method": {"name": "r²SCAN+rVV10, from cells of slightly less and more volume with the shape and atoms relaxed, at 0 K", "program": "dft", "known_error": "In our tests of r²SCAN on nine mostly stiff crystals without moments, the gap's dE/d ln V was on average 1.0 eV from the measured one and its dE/dP 7 meV per GPa, though a soft crystal's error per GPa can be many times that."}, "notes": ["Its molecules, chains or layers are only weakly bound to one another, so the modulus, and any slope per GPa, is rough.", "The remaining notes are on the crystal's structure and ground state.", "The gap in r²SCAN+rVV10 is typically 20 to 30% too narrow, by our tests."], "structure": {"cell": {"a": 5.129, "b": 6.155, "c": 16.262, "beta": 90.86}, "sites": [["Zn", "4e", 0.1922, 0.2243, 0.445], ["P", "4e", 0.3126, 0.0271, 0.6154], ["O", "4e", 0.1729, 0.6842, 0.0884], ["O", "4e", 0.2159, 0.2242, 0.5638], ["O", "4e", 0.2597, 0.0796, 0.7065], ["O", "4e", 0.3921, 0.0008, 0.3941], ["N", "4e", 0.2242, 0.531, 0.7227], ["N", "4e", 0.2709, 0.5207, 0.3995], ["H", "4e", 0.059, 0.5587, 0.7577], ["H", "4e", 0.1289, 0.6324, 0.4125], ["H", "4e", 0.2121, 0.6212, 0.6689], ["H", "4e", 0.2347, 0.1352, 0.2108], ["H", "4e", 0.2819, 0.5134, 0.3369], ["H", "4e", 0.3903, 0.572, 0.7556], ["H", "4e", 0.4423, 0.5876, 0.42]], "relaxed_in": "r²SCAN+rVV10", "starting_structure": "a measured one from the Crystallography Open Database"}, "values": {"gap_slope_with_pressure_meV_per_GPa": 113, "gap_slope_with_log_volume_eV": -4.03, "least_direct_gap_slope_with_log_volume_eV": -3.81, "hydrostatic_bulk_modulus_GPa": 35.8}, "ground_state": {"method": "r²SCAN+rVV10", "program": "dft", "energy_above_hull_meV_per_atom": 0, "band_gap_eV": 4.79, "magnetic_order": "none"}, "notes_on_the_results": {"notes": ["With 2% less and more volume (steps of 0.02 in ln V), and the shape and atoms relaxed, the pressure changes by +0.76 and −0.67 GPa, which is a bulk modulus of 35.8 GPa. Each 1% of volume changes a by 0.25%, b by 0.37% and c by 0.38%, and the angles too.", "The r²SCAN+rVV10 gap changes by +82 meV when squeezed and by −79 meV when stretched, so dE/d ln V is −4.03 eV and dE/dP is 112.6 meV per GPa.", "The least direct gap changes by +76 meV when squeezed and by −76 meV when stretched, so its dE/d ln V is −3.81 eV and its dE/dP is 106.6 meV per GPa."]}, "run_times": {"this_property": ["r²SCAN+rVV10 relaxation in a fixed cell, 9 runs (60 atoms, 80 k-points): from 12 s (1 step) to 2.4 min (7 steps) on 16 vCPUs, summing to 10 min.", "r²SCAN+rVV10 single point with band energies, 3 runs (60 atoms, 18 k-points, bands at 39 k-points): 9 to 22 s each on 16 vCPUs, summing to 46 s.", "Together these used 3.0 vCPU-hours."]}}